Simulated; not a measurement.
{"formula": "VCrRh6", "space_group": "P-6m2", "property": "magnetic ordering temperature, exchange couplings and magnons", "method": {"name": "r²SCAN linear response, with a classical Monte Carlo", "program": "The DFT code and UppASD 6.0.2"}, "notes": ["The spins are turned slightly, with all the electrons free to relax, and the energy is mapped on E = −Σ J e·e over pairs of unit vectors, so a positive J favours parallel spins.", "The Curie–Weiss temperature is much rougher than an ordering temperature, and can have the wrong sign where couplings compete.", "A coupling's neighbours are the number of such pairs that an atom of its first site has, on average.", "The remaining notes are on the crystal's structure and ground state.", "r²SCAN puts the magnetic metals Cr, Fe and Co too low in energy beside many of their compounds, so one that has been made can seem unstable, most of all where that element is among its competing phases.", "r²SCAN can give a metal moments that are too large, or that the real one lacks, and can choose the wrong order."], "caution": "Some of these results are doubtful; see the notes after them.", "structure": {"cell": {"a": 5.387, "c": 4.28}, "sites": [["V", "1a", 0, 0, 0], ["Cr", "1d", "1/3", "2/3", 0.5], ["Rh", "3j", 0.4981, 0.5019, 0], ["Rh", "3k", 0.8338, 0.1662, 0.5]], "relaxed_in": "r²SCAN", "starting_structure": "a calculated one from the Open Quantum Materials Database"}, "values": {"neel_temperature_K": 303, "mean_field_temperature_K": 471, "curie_weiss_temperature_K": -6.4, "model_keeps_the_order": true, "magnon_bandwidth_meV": 225, "mean_spins_with_what_they_induce_μB": {"Cr": 1.42}, "chief_couplings": [{"pair": "Cr–Cr", "distance_Å": 4.28, "neighbours": 2, "spins": "opposed", "J_meV": -28.3}, {"pair": "Cr–Cr", "distance_Å": 5.39, "neighbours": 6, "spins": "parallel", "J_meV": 10.8}, {"pair": "Cr–Cr", "distance_Å": 6.88, "neighbours": 12, "spins": "opposed", "J_meV": -1.7}, {"pair": "Cr–Cr", "distance_Å": 8.56, "neighbours": 2, "spins": "parallel", "J_meV": -2.0}, {"pair": "Cr–Cr", "distance_Å": 10.11, "neighbours": 12, "spins": "parallel", "J_meV": -0.5}, {"pair": "Cr–Cr", "distance_Å": 10.77, "neighbours": 6, "spins": "parallel", "J_meV": 1.3}]}, "ground_state": {"method": "r²SCAN", "program": "dft", "energy_above_hull_meV_per_atom": 12, "magnetic_order": "antiferromagnetic"}, "notes_on_the_results": {"notes": ["In this calculation it is a metal.", "All of one atom's couplings add up to: Cr +122 meV. In such a sum each counts as positive where it favours this order. The model fades them out between 12 and 24 Å, and each sum is of the faded ones, though the chief couplings are given whole. In the model, parallel spins lie 62 meV per spin above this order, with the structure held.", "This order isn't quite stable in the model, but cooling it in UppASD finds nothing that is lower by a thousandth of its energy.", "In one direction its order has next to no stiffness, since its layers or chains are hardly coupled or since couplings cancel, and a lone layer or chain of such spins never quite orders. So the Monte Carlo's figure is only an estimate: the temperature at which the order spreads across the finite sample that was simulated, or across one of its layers. Whether and where the real crystal orders would depend on its anisotropy and on quantum fluctuations, which are left out.", "The magnons are from linear spin-wave theory without anisotropy, and long waves travel at 39 km/s in the fastest direction. The long waves' speed in the slowest direction couldn't be settled. But the long waves depend too much on distant couplings for that to be given as a value. The higher magnons would be broadened by the electrons' spin flips.", "The response is on a k-mesh of 486 points, with a smearing of 0.1 eV.", "A metal's distant couplings converge slowly. In our test on 142 metals of up to 16 atoms, by the force theorem, a k-mesh 1.5 times as fine, with the couplings faded out by 36 Å, changed the mean-field temperature by a median 1%. It changed those stiffnesses and magnon speeds that we would give as values by a median 3%, and one in ten by over 14%, and it reversed the order's stability against small turns in 9 of the metals."]}, "run_times": {"this_property": ["r²SCAN single point (16 atoms, 100 k-points, spin-polarised, light settings): 19 s on 4 vCPUs (AMD EPYC).", "r²SCAN single point with exchange couplings (16 atoms, 486 k-points, spin-polarised): 34 min on 16 vCPUs (Intel Xeon).", "UppASD, classical Heisenberg Monte Carlo temperature scan with the model's ground state and spin waves (2 spins and 562 couplings per cell, supercells of some thousands of spins): 9.9 min on 2 vCPUs (Intel Xeon).", "Together these used 9.4 vCPU-hours."]}}